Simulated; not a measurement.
{"formula": "CmCd3P3", "space_group": "P6_3/mmc", "property": "relaxed structure and formation energy", "method": {"name": "r²SCAN", "program": "dft", "known_error": "On compounds of Pa to Cm in our tests, with or without rVV10, it missed over 50 measured formation enthalpies by 0.07 to 0.08 eV per atom and 147 volumes by 2.2% on average."}, "notes": ["DFT took every step of the relaxation. No distortion of lower symmetry was looked for, except any that an order of spins or orbitals brings, so the crystal may be unstable against one.", "The values with spin–orbit coupling rest on a further run, with no atom moved and the spins started along c. All the others leave it out. With Pa to Cm we haven't tested the coupling's effect on the formation energy against measurement, and it can differ much between functionals and between programs.", "The hull is built from a list of measured and predicted phases of these elements, in the same method. Most of those were relaxed by a learned potential and then loosely by DFT, which in a few left the potential's cell as it was.", "In our tests the cohesive energies of Th to Cm missed by up to 1 eV per atom.", "The density takes Cm's mass number as 247.", "A label such as Cd1 counts that element's sites, in the structure's order.", "Our list of phases has no other structure of this formula, so none was compared.", "Nearly all the compounds of Cm from which the hull is built are copies of like elements' compounds, so a missing competing phase is likelier than usual.", "Curium has no stable isotope, so this crystal is radioactive.", "Its gap is called direct or indirect in the zone of the magnetic cell, which is twice as large as the crystal's primitive cell and folds its bands.", "r²SCAN can choose the wrong magnetic order, or give one to a crystal that really has none."], "structure": {"cell": {"a": 4.26, "c": 21.01}, "sites": [["Cm", "2a", 0, 0, 0], ["Cd", "2c", "1/3", "2/3", 0.25], ["Cd", "4f", "1/3", "2/3", 0.6265], ["P", "2d", "1/3", "2/3", 0.75], ["P", "4f", "1/3", "2/3", 0.0759]], "relaxed_in": "r²SCAN", "before_relaxation": {"source": "a guess, made by putting other elements into another crystal's structure, with its cell estimated from like compounds, by learned potentials and a fit to DFT's volumes", "space_group": "P6_3/mmc", "cell": {"a": 4.254, "c": 20.982}, "sites": [["Cm", "2a", 0, 0, 0], ["Cd", "2c", "1/3", "2/3", 0.25], ["Cd", "4f", "1/3", "2/3", 0.6258], ["P", "2d", "1/3", "2/3", 0.75], ["P", "4f", "1/3", "2/3", 0.0749]]}}, "values": {"formation_energy_eV_per_atom": -0.593, "energy_above_hull_meV_per_atom": 0, "cohesive_energy_eV_per_atom": 3.04, "band_gap_eV": 0.76, "gap_is_direct": false, "least_direct_gap_eV": 0.87, "density_g_per_cm3": 6.81, "volume_Å3_per_atom": 23.58, "magnetic_order": "antiferromagnetic", "kind_of_order_is_decided_in_this_method": true, "net_moment_μB_per_formula_unit": 0.0, "formation_energy_with_spin_orbit_eV_per_atom": -0.585, "band_gap_with_spin_orbit_eV": 0.75, "dimensions_of_bonding": 3, "is_polar": false, "nearest_neighbours_Å": {"Cd–P": 2.46, "Cm–P": 2.93}, "neighbours": {"Cm": "6 P at 2.93 Å [CmP₆ octahedron, angles 87 to 93°]", "Cd1": "3 P at 2.46 Å [CdP₃ trigonal plane]", "Cd2": "4 P (1 at 2.59 and 3 at 2.68 Å) [CdP₄ tetrahedron, angles 105 to 113°]", "P1": "5 Cd (3 at 2.46 and 2 at 2.59 Å)", "P2": "3 Cd at 2.68 Å and 3 Cm at 2.93 Å"}, "shortest_distances_of_other_pairs_Å": {"Cd–Cd": 3.57, "Cm–Cd": 3.62}, "lowest_mixture_of_other_formulas": [{"formula": "Cd3P2", "space_group": "P4_2/nmc", "share_of_atoms": 0.714, "formation_energy_eV_per_atom": -0.15, "structure_is_from": "the Materials Project"}, {"formula": "CmP", "space_group": "Fm-3m", "share_of_atoms": 0.286, "formation_energy_eV_per_atom": -1.671, "structure_is_by_analogy": true}], "energy_above_that_mixture_meV_per_atom": -8}, "notes_on_the_results": {"notes": ["Through its 6 P, Cm shares edges with 6 Cm and 6 Cd, and corners with 6 Cd. Through its 3 P, Cd1 shares corners with 12 Cd (Cd–P–Cd 90 to 120°). Through its 4 P, Cd2 shares edges with 3 Cm, and corners with 3 Cm and 10 Cd (Cd–P–Cd 90 to 180°).", "The formation energy is relative to antiferromagnetic distorted double hcp Cm, hcp Cd and black P (measured enthalpies usually start from red P or else from white P, which lies higher).", "The relaxed crystal is itself among the listed phases, one built by analogy with a form of PrCd₃P₃.", "At its size, the gap in r²SCAN is typically 20 to 40% too narrow, by our tests, and can be under half the real one."]}, "run_times": {"relaxation_and_ground_state": ["r²SCAN single point, 7 runs (spin-polarised): from 21 s (14 atoms, 72 k-points, light settings) to 1.8 min (28 atoms, 36 k-points, light settings) on 4 vCPUs, summing to 5.8 min.", "r²SCAN single point, 7 runs (spin-polarised): from 36 s (28 atoms, 36 k-points, light settings) to 2.8 min (28 atoms, 100 k-points) on 16 vCPUs, summing to 12 min.", "r²SCAN relaxation (14 atoms, 98 k-points, spin-polarised, 5 steps): 41 s on 16 vCPUs (AMD EPYC).", "r²SCAN single point with band energies, 3 runs (28 atoms, spin-polarised): from 55 s (18 k-points, bands at 13 k-points) to 3.3 min (100 k-points, bands at 66 k-points) on 16 vCPUs (Intel Xeon), summing to 6.7 min.", "r²SCAN+SOC single point with band energies (28 atoms, 18 k-points, bands at 13 k-points): 16 min on 16 vCPUs (Intel Xeon).", "Together these used 9.7 vCPU-hours."]}}